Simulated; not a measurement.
{"formula": "Li4DyTm3S8", "space_group": "R-3m", "property": "electric field gradients and quadrupole couplings", "method": {"name": "r²SCAN", "program": "our DFT code", "known_error": "In our tests on 74 crystals, 83 quadrupole couplings of various elements lay typically 10% from the measured ones, and within 25% four times in five, though small ones can be far off."}, "notes": ["The gradients are for atoms at rest. Vzz is the tensor's principal value of largest size. A coupling is the size of eQVzz/h, for the isotope's tabulated quadrupole moment Q (Stone, IAEA, INDC(NDS)-0833, 2021). A site's number counts its element's sites in the structure's order.", "Any hyperfine field from the 4f moments of Dy and Tm is left out.", "The remaining notes are on the crystal's structure and ground state.", "Dy and Tm are calculated as trivalent, with their 4f electrons held in the core, so those moments and levels are left out. Their PAW files are pslibrary's, regenerated with an added f projector that was set by agreement with VASP.", "Tm's empty 4f level may really lie below the conduction band, and narrow the gap.", "The gap in r²SCAN is usually too narrow, unless a real 4f level lies inside it."], "values": {"sites": {"Li1": {"Vzz_1e21_V_per_m2": 0.026, "asymmetry": 0.0, "Vzz_axis": "along c", "isotope": "7Li", "quadrupole_coupling_size_MHz": 0.025, "highest_NQR_line_MHz": 0.013}, "Li2": {"Vzz_1e21_V_per_m2": 0.028, "asymmetry": 0.0, "Vzz_axis": "along c", "isotope": "7Li", "quadrupole_coupling_size_MHz": 0.027, "highest_NQR_line_MHz": 0.014}, "Dy": {"Vzz_1e21_V_per_m2": null}, "Tm": {"Vzz_1e21_V_per_m2": null}, "S1": {"Vzz_1e21_V_per_m2": -0.39, "asymmetry": 0.0, "isotope": "33S", "quadrupole_coupling_size_MHz": 0.655, "highest_NQR_line_MHz": 0.327}, "S2": {"Vzz_1e21_V_per_m2": -0.41, "asymmetry": 0.79, "isotope": "33S", "quadrupole_coupling_size_MHz": 0.69, "highest_NQR_line_MHz": 0.379}}}, "structure": {"cell": {"a": 7.72, "c": 18.462}, "sites": [["Li", "3a", 0, 0, 0], ["Li", "9e", 0.5, 0, 0], ["Dy", "3b", 0, 0, 0.5], ["Tm", "9d", 0.5, 0, 0.5], ["S", "6c", 0, 0, 0.2488], ["S", "18h", 0.1651, 0.8349, 0.0841]], "relaxed_in": "r²SCAN", "starting_structure": "a calculated one from the Alexandria database"}, "ground_state": {"method": "r²SCAN", "program": "our DFT code", "energy_above_hull_meV_per_atom": 1, "magnetic_order_without_4f_moments": "none"}, "notes_on_the_results": {"notes": ["In 10²¹ V/m², Vzz comes out as +2.35 (asymmetry 0.00) at Dy and +1.95 (asymmetry 0.25) at Tm. That isn't given as a value, since the 4f electrons are frozen as a round shell, which leaves out their own gradient."]}, "run_times": {"this_property": ["Our DFT code, r²SCAN single point with electric field gradients (16 atoms, 5×5×5 k-mesh): 11 s on 4 vCPUs (Intel Xeon)."]}}